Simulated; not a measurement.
{"formula": "MgVF5", "space_group": "P2_1/c", "property": "band gap", "method": {"name": "HSE06, without phonons or spin–orbit coupling", "program": "dft", "known_error": "In our tests on 44 magnetic insulators of 3d metals, HSE06 missed the measured gap, mostly an edge of absorption, by 0.7 eV on average, and was usually too wide."}, "notes": ["Excitations within a partly filled d shell can absorb light far below this gap.", "Coordinates of k are in the reciprocal axes of the conventional cell.", "The remaining notes are on the crystal's structure and ground state.", "r²SCAN+U can choose the wrong magnetic order, or give one to a crystal that really has none."], "caution": "The crystal's structure or ground state is in some doubt; see the notes after the results.", "values": {"band_gap_eV": 3.67, "gap_type": "direct", "valence_top_at": "zone-boundary point k = (0.5, 0, 0)", "conduction_bottom_at": "zone-boundary point k = (0.5, 0, 0)", "least_direct_gap_eV": 3.67, "sizes_of_the_largest_moments_within_atomic_spheres_μB": {"V": 1.5}}, "structure": {"cell": {"a": 5.018, "b": 9.615, "c": 7.443, "beta": 109.61}, "sites": [["Mg", "4e", 0.0297, 0.0137, 0.2267], ["V", "4e", 0.3907, 0.2419, 0.6253], ["F", "4e", 0.0855, 0.1165, 0.609], ["F", "4e", 0.1425, 0.107, 1.0076], ["F", "4e", 0.2885, 0.6405, 0.3385], ["F", "4e", 0.3369, 0.171, 0.36], ["F", "4e", 0.3659, 0.5961, 0.7602]], "relaxed_in": "r²SCAN+U (U = 1 eV on V)", "starting_structure": "a calculated one from the Materials Project"}, "ground_state": {"method": "r²SCAN+U", "program": "dft", "energy_above_hull_meV_per_atom": 44, "band_gap_eV": 1.89, "magnetic_order": "ferromagnetic", "kind_of_order_is_decided_in_this_method": false}, "notes_on_the_results": {"notes": ["Both edges belong to the majority spin.", "The valence bands are as high at the zone-boundary point k = (0.5, 0, −0.5), to within 0.01 eV.", "The remaining notes are on the crystal's structure and ground state.", "Another structure of this formula, one from the Materials Project in space group C2/c, lies 8 meV per atom below the crystal.", "The magnetic order is undecided, since the lowest states are too close to rank with confidence."]}, "run_times": {"this_property": ["HSE06 single point with band energies (28 atoms, 24 k-points, bands at 9 k-points, spin-polarised): 1.8 min on 16 vCPUs (AMD EPYC)."]}}